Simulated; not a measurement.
{"material": "amorphous Si₅₆N₄₄ at 2.608 g/cm³", "nominal_atomic_percent": {"N": 44.0, "Si": 56.0}, "how_its_cells_were_made": "Learned potentials (NEPs) cooled 6 melts of about 100 atoms (starting temperature 3400 to 3900 K) at 6 to 25 K/ps, at the stated density. Of several coolings of each, the amorphous one of lowest energy was annealed by the learned potential PET-MAD. The amorphous ones were 5 from NEP89 and 1 from the NEP fitted to PBEsol. VASP, in r²SCAN+rVV10 without spin, then relaxed each glass's atoms at 0 K. Springs hindered gas molecules from forming while it was hot. The density is an input. So fast a quench leaves far more dangling bonds than a real film has, and the composition may really crystallise or unmix.", "cell": "Number 3 of 6. One cell's values scatter about the glass's.", "atoms_in_the_cell": {"N": 44, "Si": 56}, "structure": {"method": "A learned potential's quench, last relaxed in r²SCAN+rVV10 by our DFT code.", "cubic_cell_side_angstrom": 11.17, "positions_angstrom": {"N": [[6.95, 9.72, 7.91], [2.95, 7.57, 7.18], [3.17, 0.16, 2.12], [1.41, 9.67, 8.22], [7.92, 7.59, 6.5], [5.65, 6.51, 7.97], [10.48, 2.24, 9.89], [3.24, 3.11, 1.96], [8.01, 9.15, 2.99], [2.9, 9.92, 5.5], [5.98, 11.02, 2.35], [6.71, 9.65, 5.04], [9.77, 9.36, 7.95], [0.66, 10.32, 3.84], [5.42, 4.2, 0.5], [8.5, 0.19, 6.41], [2.72, 0.8, 7.08], [4.16, 9.85, 8.05], [0.01, 7.78, 9.88], [4.17, 9.7, 0.55], [3.4, 4.32, 4.45], [4.13, 5.94, 2.2], [2.19, 1.59, 4.39], [6.89, 6.07, 2.16], [10.22, 9.39, 1.33], [1.54, 5.68, 2.67], [5.96, 5.96, 5.05], [3.02, 8.05, 9.91], [5.52, 6.94, 10.92], [7.23, 4.93, 9.66], [5.46, 0.48, 6.48], [10.5, 7.38, 3.28], [0.02, 10.66, 10.2], [4.83, 1.37, 0.14], [3.53, 7.1, 4.6], [2.59, 8.24, 2.19], [5.48, 8.18, 3.05], [8.05, 7.53, 9.37], [9.44, 6.61, 0.54], [1.03, 7.73, 5.02], [7.66, 4.77, 6.91], [0.27, 0.0, 6.31], [9.86, 5.62, 8.76], [9.65, 9.19, 5.17]], "Si": [[5.85, 0.98, 9.82], [1.62, 11.11, 5.06], [1.65, 6.99, 10.29], [7.41, 0.84, 2.11], [2.61, 9.78, 1.4], [11.11, 9.31, 9.06], [3.93, 6.16, 7.54], [2.08, 5.11, 8.91], [9.03, 10.29, 2.3], [11.14, 4.76, 7.82], [10.64, 0.38, 3.34], [4.24, 5.66, 5.26], [8.07, 8.43, 4.84], [5.61, 9.88, 8.99], [4.61, 8.45, 10.61], [0.55, 6.31, 4.02], [8.97, 1.83, 6.45], [9.93, 2.8, 8.35], [9.91, 10.29, 6.46], [4.15, 2.98, 0.41], [6.81, 6.27, 6.57], [0.65, 1.12, 9.78], [0.39, 10.3, 0.66], [2.35, 3.17, 5.3], [9.85, 2.25, 0.35], [6.54, 6.54, 9.52], [0.45, 1.29, 1.44], [3.93, 7.5, 3.0], [1.52, 7.01, 1.47], [6.88, 10.63, 6.41], [2.43, 1.64, 2.62], [3.92, 10.8, 6.66], [6.4, 9.62, 3.32], [3.04, 4.7, 2.77], [7.08, 4.0, 11.12], [5.52, 1.98, 7.45], [1.25, 0.17, 7.73], [2.6, 8.14, 5.58], [10.47, 7.67, 1.55], [8.45, 4.59, 8.47], [9.64, 6.87, 9.95], [2.55, 2.94, 9.74], [8.2, 8.52, 7.95], [7.62, 1.75, 11.16], [7.74, 2.6, 3.77], [11.04, 8.76, 4.29], [7.17, 3.24, 6.21], [0.21, 4.38, 5.41], [2.85, 8.8, 8.37], [8.33, 5.52, 1.39], [5.47, 5.82, 1.14], [4.66, 0.03, 1.26], [3.22, 2.46, 7.46], [10.14, 2.45, 4.45], [9.25, 3.67, 2.36], [6.65, 6.91, 3.69]]}}, "density": {"method": "It's an input.", "g_per_cm3": 2.61}, "pressure": {"method": "The static pressure at that density, in r²SCAN+rVV10 by our DFT code.", "known_error": "It was within 1.5 GPa of VASP's in 19 films. It depends on the quench, and isn't a prediction of a deposited film's stress.", "gpa": -3.8}, "thermal_conductivity": {"method": "Calculated by the harmonic theory of Allen and Feldman, in r²SCAN+rVV10 without spin, by our plane-wave PAW DFT code. That relaxed the cell's atoms again at its volume, to 0.003 eV/Å, and found its force constants by perturbation theory, at 500 eV and the k-point (¼, ¼, ¼). They were interpolated to 4×4×4 wavevectors. The long-ranged forces of the Born charges are left out in this cell, and the levels there are smeared by 0.05 eV. A mode's diffusivity sums its couplings to the others by the heat flux, and we gave that sum's delta function a Gaussian's standard deviation of 1.5 meV, which is four spacings of the lower half of the modes. The modes have Bose–Einstein statistics, and the structure is frozen at every temperature. Anharmonicity, the long free paths of sound waves, any electrons' heat and a film's interfaces are left out.", "known_error": "It failed its check, and can read far too low. For 17 films of silicon nitride, silicon and carbon at room temperature, it gave a median 0.7 of the measured value, and 0.4 to 1.0 for eight in ten. It told them apart no better than one constant does. Hydrogenated silicon came out at a third of the measured value, and a bulk diamond-like carbon at under a tenth. Three carbon films read 0.8 to 1.5 at room temperature, and 0.4 to 0.9 at 100 K.", "cautions": ["Some of these results are doubtful; see the notes after them."], "at_300_k_w_per_m_k": 1.03, "along_x_y_and_z_at_300_k_w_per_m_k": [1.11, 0.928, 1.05], "by_temperature_w_per_m_k": {"100 K": 0.455, "150 K": 0.687, "200 K": 0.847, "250 K": 0.955, "300 K": 1.03, "400 K": 1.12, "500 K": 1.18, "600 K": 1.21}, "notes_on_the_results": {"cautions": ["In this cell, halving or doubling the Gaussian changes the value at 100 K by 19%.", "Its response to a field was very uneven, or off by over 10% by the program's estimate, so it was run again without the field."]}}, "run_times": ["r²SCAN+rVV10 relaxation, perturbation theory with a field and Allen–Feldman sums in our DFT code (100 atoms): 899 s on 16 vCPUs (AMD EPYC).", "r²SCAN+rVV10 relaxation, perturbation theory and Allen–Feldman sums in our DFT code (100 atoms): 534 s on 16 vCPUs (AMD EPYC)."]}